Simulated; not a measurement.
{"formula": "CaAg2", "space_group": "P6/mmm", "property": "Bader charges", "method": {"name": "r²SCAN, with Bader's analysis of the density", "program": "our DFT code", "known_error": "In our tests on over 100 crystals, our DFT code's and VASP's mean charges of an element differed by 0.01 e in the median, and by about 0.3 e at most, in perchlorates, where our DFT code's match a calculation with all the electrons."}, "notes": ["A Bader charge is not an oxidation state: in a salt it's usually smaller, and in an alloy it also counts how the atoms share the space.", "Our own script averages the atoms' charges, and gives any maximum of the density on a bond between two like atoms of a non-metal or metalloid to those atoms.", "Electrons between the atoms, as in an electride, count as an atom's unless the density has a maximum there."], "caution": "The crystal's structure or ground state is in some doubt; see the notes after the results.", "values": {"mean_charges_e": {"Ca": 1.4, "Ag": -0.7}, "mean_basin_volumes_Å3": {"Ca": 14.8, "Ag": 27.6}}, "structure": {"cell": {"a": 4.723, "c": 3.62}, "sites": [["Ca", "1a", 0, 0, 0], ["Ag", "2d", "1/3", "2/3", 0.5]], "relaxed_in": "r²SCAN", "starting_structure": "a calculated one from the Alexandria database"}, "ground_state": {"method": "r²SCAN", "program": "our DFT code", "energy_above_hull_meV_per_atom": 31, "magnetic_order": "none"}, "notes_on_the_results": {"notes": ["The remaining notes are on the crystal's structure and ground state.", "The crystal lies 31 meV per atom above another structure of this formula, one from the Materials Project in space group Imma."]}, "run_times": {"this_property": ["Our DFT code, r²SCAN single point with Bader charges (3 atoms, 3,528 k-points): 16 s on 4 vCPUs (Intel Xeon)."]}}